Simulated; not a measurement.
{"material": "amorphous SiO₂/largely crystalline HfO₂ with an oxide layer of Ho", "family": "dipole layers between amorphous silica and largely crystalline hafnia", "design": {"dopant": "Ho", "codopant": null, "share": 50}, "added_cations_1e14_per_cm2": {"Ho": 7.26}, "method": "Learned potentials made this structure. NEP89 quenched the two films, and PET-MAD relaxed them, and then, with every mass set to 25 u, melted the middle of the stack at 5000 K, held it at 3200 K for 4.5 ps, cooled it to 1400 K in 9 ps and then to 100 K, and relaxed it. r²SCAN in our DFT code at 500 eV (PAW, Γ point, dipole correction) then relaxed it for up to 12 steps, towards 0.12 eV/Å. Atoms tagged 0 stayed where the potentials put them, and those tagged 2 moved as one body. The undoped stacks' and crystalline oxides' values were calculated beforehand in our DFT code, with the same PAW files. A threshold shift is the vacuum step of a blank, which is the same stack with a layer of HfO₂, less this stack's. The learned potential is poor for open 4f shells, so it melted Y in place of Ho, and only the DFT relaxation tells the two apart. There Ho is trivalent, with its 4f electrons held in the core, so their levels are left out of the gap.", "check_against_measurements": "This method missed its check: for six elements, differences between mean shifts were 0.32 V off, where 0.25 was allowed and predicting no change gives 0.44. That supports a large change's direction, and not its size. The other quantities are unchecked. No measured shift was compared for Ho.", "limits": "There is no silicon channel, gate metal or fixed charge, and the layer was put at the interface by hand. The potentials have no explicit long-range electrostatics. PET-MAD's energies favour large dipoles more than r²SCAN's do, so it probably exaggerates differences between layers. The slab's free faces can set its gap. The melt's height is fixed by an assumed volume for each oxide, which the added thickness mostly repeats.", "note": "This is one small glass. Its step scatters from glass to glass by 0.6 to 1.2 V, depending on the layer, so only the mean of many is a prediction. A state's shares are as our DFT code divides it among the atoms, and another division would give other shares.", "caution": "Some of these results are doubtful; see the notes after them.", "zero_of_the_shifts": "The blank only adds HfO₂ to HfO₂, which should shift nothing, yet its vacuum step lies 0.26 ± 0.05 V from that of the stack with no layer, for an unknown cause. So the zero of these shifts is unsure by about that much, and those from the blank were mostly more negative than the measured ones.", "threshold_shift_of_all_cells_V": {"mean": -0.288, "standard_error": 0.065, "cells": 128, "mean_from_the_stack_with_no_layer": -0.023}, "r2SCAN": {"vacuum_step_hafnia_less_silica_eV": -1.304, "slab_gap_eV": 4.352, "highest_filled_state_shares": {"O": 0.94, "Si": 0.0, "Hf": 0.06, "Ho": 0.0}, "lowest_empty_state_shares": {"O": 0.41, "Si": 0.0, "Hf": 0.57, "Ho": 0.01}, "threshold_shift_V": -0.288, "largest_force_left_eV_per_angstrom": 0.1, "dopants": {"Ho": {"effective_coordination_number": 4.97, "oxygen_bond_angstrom": 2.236, "share_of_its_oxygens_on_Si": 0.44, "share_of_its_oxygens_on_Hf": 0.63}}, "Si_O_Si_bridges": 41, "oxygens_on_one_Si": 14, "O_O_bonds": 0}, "structure_from_the_learned_potentials": {"cell_angstrom": [10.5, 10.5, 29.0], "elements": "O O O Si O Si O Si O O O Si Si O Si O Si O O Si O O O Si Si O O O Si Si O Si O Si O Si O Si O Si O O Si O Si O O O O Si O O O O O O O O O O Si O Si O Si O O O O O Si O O O O O Hf O Hf Hf Hf Hf O O O O Hf O O Hf O O Hf O O Hf O O Hf O O O Hf O O O O Hf O Hf Hf O O O Hf O Hf O Hf O Hf O O Hf O O O O O O O O O O Hf Hf O Hf O Hf O O Hf O O O O O O Ho O Ho O Ho Ho O O O O Ho Ho Ho O Ho", "tags": "00010110010111000001011011011100011010101001101101001010110000110101000111112111221121212222221222112111212122122211121211122221211211212212211211111111111111111111", "positions_angstrom": [[5.747, 2.725, 7.553], [1.735, 3.892, 5.584], [0.318, 4.396, 7.73], [6.289, 3.033, 9.094], [6.294, 5.914, 7.413], [4.757, 3.175, 15.058], [1.99, 3.892, 9.958], [0.259, 4.372, 6.103], [9.318, 0.576, 5.322], [7.631, 4.986, 17.252], [5.131, 6.697, 5.317], [9.42, 8.038, 11.202], [1.005, 4.837, 9.137], [3.168, 9.725, 14.0], [8.843, 1.992, 5.982], [10.344, 5.91, 5.7], [7.461, 5.685, 8.515], [9.013, 8.357, 5.962], [1.593, 8.544, 7.686], [6.532, 7.856, 10.551], [6.5, 4.325, 5.362], [5.59, 8.877, 9.678], [1.317, 1.407, 15.52], [5.953, 2.95, 5.964], [1.517, 7.878, 9.181], [5.722, 7.664, 11.928], [3.918, 0.04, 8.549], [10.155, 5.129, 9.979], [1.606, 4.842, 13.497], [4.182, 8.948, 8.898], [9.634, 3.344, 5.493], [9.035, 6.769, 6.164], [1.346, 0.962, 8.355], [9.657, 4.961, 11.474], [5.235, 3.232, 13.507], [6.416, 5.857, 5.783], [0.201, 8.161, 10.147], [2.049, 9.017, 6.204], [7.146, 1.884, 9.999], [10.226, 0.905, 8.386], [6.912, 6.443, 9.83], [4.352, 7.884, 7.656], [3.193, 3.701, 6.312], [1.702, 6.306, 8.955], [7.578, 3.494, 16.637], [0.735, 9.336, 5.346], [2.92, 8.447, 9.875], [6.141, 3.253, 15.927], [9.304, 1.963, 7.552], [8.59, 2.029, 10.766], [8.743, 6.346, 7.737], [9.842, 10.011, 7.659], [2.183, 3.303, 13.475], [4.4, 3.028, 5.399], [8.005, 8.58, 10.612], [3.531, 5.275, 6.793], [5.122, 3.436, 10.099], [3.664, 4.199, 15.76], [7.236, 1.981, 5.647], [2.794, 10.474, 6.311], [9.833, 9.723, 6.059], [7.792, 6.409, 5.209], [9.663, 0.171, 12.889], [9.659, 9.079, 12.452], [3.943, 6.858, 6.419], [9.776, 1.298, 9.915], [7.516, 4.09, 8.832], [0.235, 4.717, 12.622], [2.828, 7.73, 5.606], [3.059, 2.506, 7.434], [2.815, 0.906, 7.664], [8.436, 1.031, 12.093], [0.607, 9.427, 18.81], [4.282, 6.499, 17.805], [7.869, 2.302, 17.7], [1.136, 5.596, 14.864], [0.512, 5.539, 23.361], [0.617, 1.88, 18.087], [0.668, 3.961, 19.238], [0.49, 0.828, 19.781], [2.263, 8.203, 22.256], [7.511, 5.54, 23.361], [4.019, 10.444, 17.681], [5.694, 7.923, 20.121], [7.513, 6.792, 21.777], [1.233, 4.195, 17.232], [9.262, 8.203, 22.259], [2.477, 7.923, 19.974], [7.51, 4.068, 21.973], [5.759, 2.952, 22.263], [0.511, 9.318, 21.973], [9.26, 4.392, 23.788], [7.513, 0.287, 23.367], [7.51, 1.541, 21.785], [0.398, 6.88, 17.459], [0.512, 0.286, 23.367], [5.766, 9.64, 23.788], [2.262, 4.39, 23.79], [4.359, 1.244, 19.416], [3.91, 1.75, 15.254], [7.514, 9.321, 21.97], [3.714, 2.55, 18.15], [7.756, 6.222, 19.76], [9.444, 2.769, 20.127], [5.756, 1.584, 23.739], [3.709, 1.43, 12.18], [2.26, 6.832, 23.728], [0.44, 7.149, 19.449], [5.761, 6.835, 23.731], [4.01, 5.539, 23.359], [7.612, 1.817, 19.664], [4.008, 4.066, 21.971], [9.26, 9.638, 23.791], [9.263, 1.582, 23.739], [2.431, 2.66, 16.7], [9.091, 7.975, 20.111], [4.424, 6.429, 19.767], [2.259, 1.58, 23.742], [2.348, 1.106, 13.692], [5.759, 4.394, 23.785], [2.544, 9.252, 18.469], [6.128, 8.921, 16.726], [5.785, 2.578, 20.154], [2.259, 2.949, 22.266], [0.511, 6.791, 21.776], [4.012, 6.792, 21.776], [2.264, 9.637, 23.786], [4.644, 7.515, 15.003], [9.264, 6.833, 23.733], [8.581, 10.013, 16.983], [1.9, 2.801, 20.213], [0.511, 1.539, 21.784], [1.849, 5.566, 19.445], [5.903, 10.274, 14.298], [9.26, 2.952, 22.265], [4.368, 9.504, 15.786], [4.008, 1.54, 21.784], [5.764, 8.203, 22.257], [8.066, 7.049, 15.325], [4.014, 0.287, 23.366], [4.016, 9.319, 21.972], [9.632, 5.439, 19.507], [7.675, 9.354, 18.602], [0.511, 4.066, 21.974], [8.932, 0.228, 19.606], [0.633, 0.771, 12.718], [6.3, 0.255, 19.161], [9.162, 0.229, 14.425], [2.803, 5.696, 12.729], [7.691, 9.188, 15.138], [2.539, 0.32, 19.806], [2.43, 6.167, 16.658], [2.722, 8.472, 16.622], [6.163, 6.667, 16.579], [5.772, 1.232, 12.742], [7.563, 7.364, 18.183], [8.776, 3.547, 11.391], [9.133, 6.514, 11.775], [8.917, 3.417, 15.692], [3.484, 3.609, 11.478], [9.732, 1.344, 16.329], [9.586, 5.728, 16.068], [6.003, 5.281, 19.779], [3.905, 7.69, 13.035]]}, "structure_after_r2SCAN": {"cell_angstrom": [10.5, 10.5, 29.0], "elements": "O O O Si O Si O Si O O O Si Si O Si O Si O O Si O O O Si Si O O O Si Si O Si O Si O Si O Si O Si O O Si O Si O O O O Si O O O O O O O O O O Si O Si O Si O O O O O Si O O O O O Hf O Hf Hf Hf Hf O O O O Hf O O Hf O O Hf O O Hf O O Hf O O O Hf O O O O Hf O Hf Hf O O O Hf O Hf O Hf O Hf O O Hf O O O O O O O O O O Hf Hf O Hf O Hf O O Hf O O O O O O Ho O Ho O Ho Ho O O O O Ho Ho Ho O Ho", "tags": "00010110010111000001011011011100011010101001101101001010110000110101000111112111221121212222221222112111212122122211121211122221211211212212211211111111111111111111", "positions_angstrom": [[5.747, 2.725, 7.553], [1.735, 3.892, 5.584], [0.318, 4.396, 7.73], [6.298, 3.045, 9.072], [6.294, 5.914, 7.413], [5.003, 3.081, 14.714], [2.0, 3.824, 9.889], [0.259, 4.372, 6.103], [9.318, 0.576, 5.322], [7.903, 4.817, 16.864], [5.131, 6.697, 5.317], [9.455, 7.99, 11.126], [1.045, 4.822, 9.116], [3.37, 9.57, 13.682], [8.843, 1.992, 5.982], [10.344, 5.91, 5.7], [7.461, 5.685, 8.515], [9.013, 8.357, 5.962], [1.593, 8.544, 7.686], [6.597, 7.894, 10.459], [6.5, 4.325, 5.362], [5.666, 8.92, 9.582], [1.572, 1.155, 15.216], [5.953, 2.95, 5.964], [1.577, 7.848, 9.166], [5.816, 7.727, 11.835], [3.918, 0.04, 8.549], [10.204, 5.142, 9.954], [1.724, 4.733, 13.297], [4.217, 8.957, 8.88], [9.634, 3.344, 5.493], [9.035, 6.769, 6.164], [1.346, 0.962, 8.355], [9.682, 4.943, 11.434], [5.394, 3.174, 13.145], [6.416, 5.857, 5.783], [0.274, 8.126, 10.138], [2.049, 9.017, 6.204], [7.117, 1.885, 10.007], [10.226, 0.905, 8.386], [6.914, 6.437, 9.816], [4.352, 7.884, 7.656], [3.193, 3.701, 6.312], [1.768, 6.28, 8.928], [7.872, 3.33, 16.239], [0.735, 9.336, 5.346], [2.978, 8.423, 9.865], [6.439, 3.098, 15.501], [9.304, 1.963, 7.552], [8.595, 2.047, 10.724], [8.743, 6.346, 7.737], [9.842, 10.011, 7.659], [2.249, 3.177, 13.29], [4.4, 3.028, 5.399], [8.089, 8.571, 10.462], [3.531, 5.275, 6.793], [5.133, 3.528, 10.002], [3.936, 4.083, 15.443], [7.236, 1.981, 5.647], [2.794, 10.474, 6.311], [9.833, 9.723, 6.059], [7.792, 6.409, 5.209], [9.773, 0.143, 12.703], [9.634, 9.024, 12.391], [3.943, 6.858, 6.419], [9.781, 1.318, 9.89], [7.516, 4.09, 8.832], [0.259, 4.668, 12.572], [2.828, 7.73, 5.606], [3.059, 2.506, 7.434], [2.815, 0.906, 7.664], [8.488, 0.999, 12.0], [0.972, 9.227, 18.424], [4.668, 6.296, 17.412], [8.142, 2.129, 17.307], [1.399, 5.55, 14.652], [0.894, 5.304, 22.942], [0.986, 1.697, 17.72], [1.014, 3.76, 18.854], [0.851, 0.613, 19.386], [2.645, 7.969, 21.837], [7.893, 5.305, 22.942], [4.36, 10.273, 17.277], [6.114, 7.673, 19.69], [7.894, 6.557, 21.358], [1.512, 3.99, 16.852], [9.643, 7.968, 21.84], [2.836, 7.718, 19.59], [7.892, 3.833, 21.554], [6.14, 2.718, 21.844], [0.892, 9.084, 21.554], [9.642, 4.157, 23.369], [7.895, 0.053, 22.948], [7.891, 1.307, 21.366], [0.685, 6.718, 17.106], [0.893, 0.052, 22.948], [6.148, 9.406, 23.369], [2.643, 4.155, 23.371], [4.703, 1.074, 18.998], [4.16, 1.641, 14.849], [7.896, 9.086, 21.55], [4.044, 2.372, 17.731], [8.096, 6.012, 19.321], [9.814, 2.54, 19.712], [6.138, 1.349, 23.32], [3.835, 1.334, 11.902], [2.642, 6.597, 23.309], [0.785, 6.974, 19.057], [6.143, 6.6, 23.311], [4.392, 5.305, 22.94], [7.963, 1.588, 19.263], [4.39, 3.832, 21.551], [9.641, 9.404, 23.372], [9.645, 1.347, 23.32], [2.704, 2.455, 16.329], [9.431, 7.776, 19.69], [4.807, 6.182, 19.353], [2.641, 1.345, 23.322], [2.502, 0.914, 13.388], [6.141, 4.159, 23.366], [2.907, 9.059, 18.1], [6.446, 8.712, 16.345], [6.148, 2.367, 19.742], [2.641, 2.715, 21.846], [0.893, 6.556, 21.356], [4.394, 6.558, 21.356], [2.646, 9.403, 23.367], [4.94, 7.366, 14.632], [9.646, 6.598, 23.314], [8.886, 9.802, 16.627], [2.289, 2.622, 19.804], [0.893, 1.305, 21.364], [2.227, 5.392, 18.932], [6.152, 10.164, 14.026], [9.641, 2.717, 21.845], [4.702, 9.321, 15.437], [4.39, 1.306, 21.364], [6.146, 7.969, 21.837], [8.371, 6.922, 14.945], [4.395, 0.052, 22.947], [4.398, 9.085, 21.553], [9.988, 5.236, 19.113], [8.013, 9.117, 18.241], [0.893, 3.832, 21.554], [9.298, 0.02, 19.185], [0.765, 0.621, 12.408], [6.647, 0.044, 18.776], [9.362, 0.231, 14.243], [2.887, 5.547, 12.447], [7.982, 9.055, 14.776], [2.901, 0.135, 19.416], [2.716, 5.927, 16.444], [3.057, 8.239, 16.29], [6.481, 6.506, 16.136], [5.875, 1.126, 12.5], [7.934, 7.146, 17.736], [8.776, 3.553, 11.337], [9.144, 6.49, 11.719], [9.238, 3.263, 15.349], [3.539, 3.518, 11.347], [9.992, 1.187, 16.084], [9.849, 5.609, 15.757], [6.372, 5.04, 19.393], [3.961, 7.549, 12.804]]}, "notes_on_the_results": {"known_limit": "Where our DFT code holds a lanthanide's 4f shell in the core, it uses pslibrary's PAW files with an added f projector. That projector was set by agreement with VASP, so a repeat in VASP isn't wholly independent. "}, "run_times": ["melt and quench of 2 cells with the learned potential PET-MAD, 64 runs (164 atoms): 2,412 to 5,199 s each on 4 vCPUs (AMD EPYC, Intel Xeon).", "r²SCAN relaxation in our DFT code, 128 runs (164 atoms): 117 to 1,041 s each on 16 vCPUs (AMD EPYC, Intel Xeon).", "HSE06 single point in our DFT code, 4 runs (164 atoms): 493 to 879 s each on 16 vCPUs (AMD EPYC, Intel Xeon)."]}